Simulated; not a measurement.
{"formula": "MnMo2F12", "space_group": "P-1", "property": "band gap and magnetic moments under pressure", "method": {"name": "r²SCAN+U+rVV10 (U = 1.7 eV on Mn and 2.7 eV on Mo), from cells of slightly less and more volume with the shape and atoms relaxed, at 0 K", "program": "dft", "known_error": "In our tests of r²SCAN on nine mostly stiff crystals without moments, the gap's dE/d ln V was on average 1.0 eV from the measured one and its dE/dP 7 meV per GPa, though a soft crystal's error per GPa can be many times that, and those tests say nothing of a magnet's slopes."}, "notes": ["Its molecules, chains or layers are only weakly bound to one another, so the modulus, and any slope per GPa, is rough.", "The remaining notes are on the crystal's structure and ground state.", "r²SCAN+U+rVV10 can choose the wrong magnetic order, or give one to a crystal that really has none."], "caution": "Some of these results are doubtful; see the notes after them.", "structure": {"cell": {"a": 5.006, "b": 5.494, "c": 8.649, "alpha": 73.32, "beta": 88.65, "gamma": 62.78}, "sites": [["Mn", "1a", 0, 0, 0], ["Mo", "2i", 0.2644, 0.5194, 0.7266], ["F", "2i", -0.004, 0.2519, 0.1397], ["F", "2i", 0.0818, 0.2653, 0.7956], ["F", "2i", 0.0311, 0.2779, 0.4456], ["F", "2i", 0.4559, 0.7269, 0.3755], ["F", "2i", 0.4767, 0.7188, 0.7161], ["F", "2i", 0.4706, 0.736, 0.0685]], "relaxed_in": "r²SCAN+U+rVV10 (U = 1.7 eV on Mn and 2.7 eV on Mo)", "starting_structure": "a calculated one from the Open Quantum Materials Database"}, "values": {"gap_slope_with_pressure_meV_per_GPa": -26.1, "gap_slope_with_log_volume_eV": 0.53, "least_direct_gap_slope_with_log_volume_eV": 0.5, "log_moment_slope_with_log_volume": 0.02, "hydrostatic_bulk_modulus_GPa": 20.3}, "ground_state": {"method": "r²SCAN+U+rVV10", "program": "dft", "energy_above_hull_meV_per_atom": 4, "band_gap_eV": 1.74, "magnetic_order": "antiferromagnetic", "kind_of_order_is_decided_in_this_method": false}, "notes_on_the_results": {"notes": ["With 2% less and more volume (steps of 0.02 in ln V), and the shape and atoms relaxed, in the same magnetic order, the pressure changes by +0.45 and −0.37 GPa, which is a bulk modulus of 20.3 GPa. Each 1% of volume changes a by 0.37%, b by 0.21% and c by 0.37%, and the angles too.", "The r²SCAN+U+rVV10 gap changes by −11 meV when squeezed and by +10 meV when stretched, so dE/d ln V is 0.53 eV and dE/dP is −26.1 meV per GPa.", "The least direct gap changes by −11 meV when squeezed and by +10 meV when stretched, so its dE/d ln V is 0.50 eV and its dE/dP is −24.8 meV per GPa.", "The integral of the spin density's size, which is 0.47 μB per atom, changes by −0.04% when squeezed and by +0.04% when stretched, so d ln m/d ln V is 0.02.", "A slope of under 1 eV in the volume is within the method's error, so even its sign is unsure.", "The remaining notes are on the crystal's structure and ground state.", "The magnetic order is undecided, since the lowest states are too close to rank with confidence.", "The gap in r²SCAN+U+rVV10 may be too narrow, but a U on Mo or W can also open a gap in a crystal that is really a metal."]}, "run_times": {"this_property": ["r²SCAN+U+rVV10 relaxation in a fixed cell, 11 runs (30 atoms, 112 k-points, spin-polarised): from 48 s (2 steps) to 2.2 min (7 steps) on 16 vCPUs (AMD EPYC), summing to 18 min.", "r²SCAN+U+rVV10 single point with band energies, 3 runs (30 atoms, 112 k-points, bands at 76 k-points, spin-polarised): 39 to 54 s each on 16 vCPUs (AMD EPYC), summing to 2.2 min.", "Together these used 5.5 vCPU-hours."]}}